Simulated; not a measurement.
{"formula": "La2O2(O2)", "space_group": "C2/m", "property": "phonon spectrum", "method": {"name": "harmonic phonons by finite displacements in r²SCAN", "program": "The DFT code for the forces and phonopy 4.13 for the interpolation, with our own scripts for the force constants and sums", "known_error": "In our tests of r²SCAN on insulators without moments, the highest optical frequency at Γ, without any longitudinal shift, was typically 1.3% from the measured one (91 crystals) and the entropy at 298 K 1.2% (62), with nine in ten within about 6 and 4%, but one soft polar mode was 30% too low."}, "notes": ["The force constants are from frozen waves at 14 distinct wavevectors, on a superlattice that is at least 13 Å across.", "The LO–TO splitting is from Born charges and ε∞ found by perturbation theory with r²SCAN.", "The sums over the modes are given whether or not the crystal survives to each temperature, and leave out anharmonicity and thermal expansion.", "An instability between the calculated wavevectors could be missed, as could a weak one to a uniform strain.", "The Debye temperature is that of a Debye spectrum with the same mean frequency, and can lie far from the usual one, which rests on the sound waves.", "The dispersion's lines are in the reciprocal axes of the conventional cell, and run from Γ up to the wave that doubles the primitive cell. A point with * is interpolated, which is least sure for the lowest branches, and can make a real mode imaginary. At ζ = 0 the longitudinal modes have their shift for that direction.", "Wavevectors q are in the reciprocal axes of the conventional cell.", "The remaining notes are on the crystal's structure and ground state.", "The gap in r²SCAN is typically 20 to 30% too narrow, by our tests."], "caution": "The crystal's structure or ground state is in some doubt; see the notes after the results.", "values": {"has_imaginary_modes": false, "highest_frequency_cm-1": 907, "optical_frequencies_at_gamma_cm-1": [106, 111, 208, 212, 212, 214, 233, 274, 279, 309, 311, 384, 397, 456, 906], "frequencies_at_zone_boundary_cm-1": {"q = (0, 0, 1/2)": [68, 69, 78, 90, 127, 155, 199, 206, 210, 273, 279, 312, 320, 382, 394, 407, 535, 906], "q = (1/2, 1/2, 1/2)": [71, 103, 113, 120, 179, 199, 210, 227, 229, 254, 257, 263, 327, 330, 333, 473, 508, 907], "q = (1/2, 1/2, 0)": [77, 109, 131, 140, 185, 186, 209, 219, 243, 251, 254, 259, 309, 327, 345, 478, 502, 907], "q = (1, 0, 0)": [108, 111, 136, 149, 178, 196, 197, 204, 228, 229, 261, 277, 314, 345, 390, 422, 443, 907], "q = (1, 0, 1/2)": [109, 121, 132, 134, 174, 194, 205, 208, 230, 239, 261, 278, 300, 329, 390, 413, 463, 907]}, "dispersion_cm-1": {"(ζ, 0, 0)": {"ζ = 0": [0, 0, 0, 106, 111, 208, 212, 214, 224, 247, 279, 309, 311, 384, 397, 454, 484, 906], "ζ = 1/4*": [39, 40, 65, 116, 118, 203, 206, 213, 227, 250, 272, 305, 309, 383, 389, 454, 479, 906], "ζ = 1/2": [74, 75, 122, 130, 145, 186, 197, 215, 227, 255, 256, 296, 298, 373, 387, 447, 465, 907], "ζ = 3/4*": [99, 100, 144, 146, 171, 180, 192, 212, 228, 237, 260, 279, 303, 357, 392, 434, 448, 907], "ζ = 1": [108, 111, 136, 149, 178, 196, 197, 204, 228, 229, 261, 277, 314, 345, 390, 422, 443, 907]}, "(0, ζ, 0)": {"ζ = 0": [0, 0, 0, 106, 111, 212, 212, 214, 233, 236, 274, 279, 311, 384, 397, 456, 523, 906], "ζ = 1/4*": [55, 64, 101, 120, 139, 200, 207, 219, 229, 244, 263, 280, 316, 336, 379, 483, 514, 907], "ζ = 1/2": [106, 107, 137, 160, 167, 184, 211, 212, 218, 239, 253, 277, 308, 336, 348, 485, 491, 907], "ζ = 3/4*": [121, 124, 129, 164, 173, 187, 205, 206, 218, 227, 258, 264, 317, 337, 374, 454, 462, 907], "ζ = 1": [108, 111, 136, 149, 178, 196, 197, 204, 228, 229, 261, 277, 314, 345, 390, 422, 443, 907]}, "(0, 0, ζ)": {"ζ = 0": [0, 0, 0, 106, 111, 208, 212, 212, 214, 272, 279, 309, 311, 384, 397, 397, 535, 906], "ζ = 1/8*": [20, 21, 36, 104, 109, 207, 208, 211, 212, 272, 279, 311, 311, 384, 396, 399, 535, 906], "ζ = 1/4*": [39, 41, 71, 98, 104, 193, 205, 208, 211, 272, 279, 311, 315, 383, 395, 403, 535, 906], "ζ = 3/8*": [56, 59, 87, 97, 106, 172, 201, 207, 211, 273, 279, 312, 319, 382, 394, 406, 535, 906], "ζ = 1/2": [68, 69, 78, 90, 127, 155, 199, 206, 210, 273, 279, 312, 320, 382, 394, 407, 535, 906]}}, "density_of_states": {"bin_width_cm-1": 50, "percent_of_modes": [1, 7, 15, 12, 21, 12, 10, 6, 2, 7, 2, 0, 0, 0, 0, 0, 0, 0, 6]}, "mean_frequency_cm-1": 283, "mean_frequency_by_element_cm-1": {"La": 144, "O": 352}, "debye_temperature_of_the_mean_frequency_K": 542, "widest_gap_cm-1": 370, "branch_groups": [{"branches": 17, "range_cm-1": [0, 536], "kinetic_energy_percent": {"O": 65, "La": 35}}, {"branches": 1, "range_cm-1": [906, 907], "kinetic_energy_percent": {"O": 100}}], "zero_point_energy_meV_per_atom": 52.5, "vibrational_free_energy_meV_per_atom": {"50 K": 52, "100 K": 50, "200 K": 38, "298 K": 18, "600 K": -85, "1000 K": -278}, "vibrational_entropy_J_per_K_mol_atoms": {"50 K": 1.6, "100 K": 6.3, "200 K": 16.4, "298 K": 24.2, "600 K": 39.9, "1000 K": 52.3}, "isochoric_heat_capacity_J_per_K_mol_atoms": {"50 K": 3.7, "100 K": 10.6, "200 K": 18.0, "298 K": 21.0, "600 K": 23.7, "1000 K": 24.5}, "isochoric_specific_heat_at_298_K_J_per_g_K": 0.368, "mean_on_site_force_constant_N_per_m": {"La": 204, "O": 152}, "rms_displacement_along_one_axis_at_298_K_Å": {"La": 0.068, "O": 0.092}, "rms_displacement_along_one_axis_at_0_K_Å": {"La": 0.032, "O": 0.061}, "rms_displacement_by_axis_at_298_K_Å": {"La": {"a": 0.07, "b": 0.068, "c": 0.067}, "O": {"a": 0.098, "b": 0.086, "c": 0.093}}}, "structure": {"cell": {"a": 6.339, "b": 4.373, "c": 6.587, "beta": 93.94}, "sites": [["La", "4i", 0.1978, 0, 0.7335], ["O", "4g", 0, 0.3312, 0], ["O", "4i", 0.1787, 0, 0.3673]], "relaxed_in": "r²SCAN", "starting_structure": "a calculated one from the Alexandria database"}, "ground_state": {"method": "r²SCAN", "program": "dft", "energy_above_hull_meV_per_atom": 37, "magnetic_order": "none"}, "notes_on_the_results": {"notes": ["The optical frequencies at Γ are without the shift of the longitudinal modes, which takes none above the highest.", "The zone's boundary is listed only where a wave doubles the cell. The softest mode there has 90% of its kinetic energy on La, and moves the atoms mostly along a.", "The remaining notes are on the crystal's structure and ground state.", "The crystal lies 37 meV per atom above another structure of this formula, one built by analogy with a form of NdO₂, in space group C2/m too but with its atoms arranged differently."]}, "run_times": {"this_property": ["r²SCAN single point, 50 runs: from 11 s (6 atoms, 256 k-points) to 32 s (12 atoms, 128 k-points) on 4 vCPUs (AMD EPYC), summing to 22 min.", "r²SCAN single point, 58 runs (24 atoms, 64 k-points): 16 to 28 s each on 16 vCPUs (AMD EPYC), summing to 19 min.", "r²SCAN DFPT permittivity and Born charges with their ground state (6 atoms, 108 k-points, further k-points of its own for the field's response): 7 s on 16 vCPUs (AMD EPYC).", "phonopy, phonon spectrum and thermal properties from given force constants (6 atoms): 3 s on 4 vCPUs (AMD EPYC).", "phonopy, phonon density of states from given force constants (6 atoms): 2 s on 4 vCPUs (AMD EPYC).", "phonopy, phonon dispersion from given force constants (6 atoms): 3 s on 4 vCPUs (AMD EPYC).", "Together these used 6.6 vCPU-hours."]}}